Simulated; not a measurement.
{"series": "Selective deposition: a molecule's loss from a layer of BuNH₂ [butylamine] on bare Cu(111), by each co-reactant", "what_changes": "the co-reactant", "about": "These values are gathered from the members' own records, and the series may have further members that aren't given here. A pair of members is compared in the methods that have both. The methods disagree on it if two put it in opposite orders, each by more than any stated margin, and it's otherwise too close to tell if one is within that margin. Signs are counted likewise. A percentage is null where the mean size is within the margin. Agreement between methods doesn't show that they're right.", "quantities": [{"quantity": "the energy of the fastest reaction's top, from the reactants, in eV", "methods_and_checks": ["Each member is the first loss from one small, full layer, of a molecule from its better-held half (or of the nearest pairs, for a disulfide). A molecule's going back as it came is left out of the losses by heat. Which sorts were searched depends on what lies near those molecules, such as a proton of the face's, so a difference between members may be their packings' doing. A lower path, or another reaction altogether, may exist. Plane-wave PAW DFT on slabs in the DFT code. Learned potentials proposed the structures, r²SCAN+rVV10 converged them, and any other method is a single point on those. Energies have no zero-point terms. The fastest of the searched reactions is taken for each member, by transition-state theory at 250 °C and 10 Pa, so its sort can change along the series. No rate can exceed the gas's collisions with a site. A star marks what is bound to the surface, and an amorphous face is one small patch, whose sites may not be typical. A product can fall back until its by-product leaves, or until a further step uses it up, which is assumed to take a second. An H atom that splits off an arriving molecule on a metal is assumed not to return. This method's transition states missed our check against measurements: r²SCAN+rVV10 put 18 of 19, mostly of small molecules on silicon and metals, lower against the gas than experiments do, and was off by 0.38 eV on average (76% of their mean size, or 3.7 decades in a rate at 250 °C), and rev-vdW-DF2 by 0.30 eV (59%). A second check judged r²SCAN+rVV10's mean errors by pass marks that we fixed beforehand. Its measurements are mostly of small molecules, and its desorptions mostly of weakly bound ones, near 200 K. The 55 free-energy barriers to desorption from metals were 22% off, mostly too high, which passes, but is no better than guessing one value for all (rev-vdW-DF2 was 30% off, mostly too low, and misses). Without Au and Ag r²SCAN+rVV10's error is 32%, which would miss. The 31 on bare oxides and graphite were 18% off, which passes (rev-vdW-DF2 was 29% off, and misses). The 20 prefactors of desorption were 1.5 decades off, mostly too high, which only just passes, but is no better than guessing one value for all. The 16 free-energy barriers to a first reaction on metals were 26% off, mostly too low, which misses (rev-vdW-DF2 was 26% off, mostly too low, and misses). The 14 free-energy barriers to a layer's decomposition on metals were 51% off, mostly too high, which misses, and is no better than guessing one value for all (rev-vdW-DF2 was 50% off, and misses). The worst was four times too high, in a perfect layer that left its fragments no free site, and 3 more layers gave no value. The 10 chances that a precursor reacts at a collision were 4.2 decades off, too high in 8, which misses, and is no better than guessing one value for all (rev-vdW-DF2 was 4.0 decades off, too high in 8, and misses). About half of those references are our estimates from the dose that saturates a face, whereas the calculation is for its best site. The 12 chances that H₂ or CH₄ reacts at a collision with a metal were 1.6 decades off, too high in 12, which passes (rev-vdW-DF2 was 1.0 decades off, too high in 10, and passes). The 43 full layers' densities were 27% off, which misses. On metals the outcome was right for 42 of 43 molecules that react on heating, and 18 of 27 that leave whole, which misses. Another 5 of its slowest cases hadn't ended. No rate was checked for a precursor of Mo, Ru or Hf, on a native oxide, or for any precursor on a layer. These are calculated steps on ideal slabs, and no forecast of whether or where a film grows, even where the methods agree. A rule that we built on such steps called 22 of 50 published cases of selective deposition rightly (44%), where always saying “no selectivity” gets 25."], "members": [{"member": "H₂ [hydrogen]", "note": "C₄H₁₀N* + H₂ → BuNH₂ + H*. A stretch of its way has no located saddle, and a higher one may lie there. Its top has no imaginary vibration among the atoms that were moved, so it's very flat, or needs more of the face to move. Its saddle is very loose, or another motion's. An estimate of a top's vibrations is raised by 0.07 eV at 500 K, which is the median excess of the calculated ones in like losses. Its cell is the wider one.", "r²SCAN+rVV10": 0.69, "rev-vdW-DF2": 0.73, "optB88-vdW": 0.72}, {"member": "H₂O [water]", "note": "C₄H₁₀N* + H₂O → BuNH₂ + OH*. Its top has no imaginary vibration among the atoms that were moved, so it's very flat, or needs more of the face to move. Where a top has no imaginary vibration, its softest one is taken as the reaction's. Its cell is the wider one.", "r²SCAN+rVV10": 0.23, "rev-vdW-DF2": 0.36, "optB88-vdW": 0.32}], "agreement": {"margin": 0.03, "all methods": {"on_each_member's_sign": {"agree": 2, "disagree": 0}, "on_each_pair's_order": {"agree": 1, "disagree": 0}}, "rev-vdW-DF2 against r²SCAN+rVV10": {"on_each_member's_sign": {"agree": 2, "disagree": 0}, "on_each_pair's_order": {"agree": 1, "disagree": 0}, "mean_difference": 0.085, "mean_absolute_difference_as_percent_of_the_mean_size": 18.5, "mean_absolute_difference_in_changes_between_members_as_percent_of_their_mean_size": 19.6}, "optB88-vdW against r²SCAN+rVV10": {"on_each_member's_sign": {"agree": 2, "disagree": 0}, "on_each_pair's_order": {"agree": 1, "disagree": 0}, "mean_difference": 0.06, "mean_absolute_difference_as_percent_of_the_mean_size": 13.0, "mean_absolute_difference_in_changes_between_members_as_percent_of_their_mean_size": 13.0}}}, {"quantity": "the fastest reaction's effective free-energy barrier G at 250 °C and 10 Pa, in eV, such that its rate for a site is (kT/h) exp(−G/kT)", "methods_and_checks": ["Each member is the first loss from one small, full layer, of a molecule from its better-held half (or of the nearest pairs, for a disulfide). A molecule's going back as it came is left out of the losses by heat. Which sorts were searched depends on what lies near those molecules, such as a proton of the face's, so a difference between members may be their packings' doing. A lower path, or another reaction altogether, may exist. Plane-wave PAW DFT on slabs in the DFT code. Learned potentials proposed the structures, r²SCAN+rVV10 converged them, and any other method is a single point on those. Energies have no zero-point terms. The fastest of the searched reactions is taken for each member, by transition-state theory at 250 °C and 10 Pa, so its sort can change along the series. No rate can exceed the gas's collisions with a site. A star marks what is bound to the surface, and an amorphous face is one small patch, whose sites may not be typical. A product can fall back until its by-product leaves, or until a further step uses it up, which is assumed to take a second. An H atom that splits off an arriving molecule on a metal is assumed not to return. This method's transition states missed our check against measurements: r²SCAN+rVV10 put 18 of 19, mostly of small molecules on silicon and metals, lower against the gas than experiments do, and was off by 0.38 eV on average (76% of their mean size, or 3.7 decades in a rate at 250 °C), and rev-vdW-DF2 by 0.30 eV (59%). A second check judged r²SCAN+rVV10's mean errors by pass marks that we fixed beforehand. Its measurements are mostly of small molecules, and its desorptions mostly of weakly bound ones, near 200 K. The 55 free-energy barriers to desorption from metals were 22% off, mostly too high, which passes, but is no better than guessing one value for all (rev-vdW-DF2 was 30% off, mostly too low, and misses). Without Au and Ag r²SCAN+rVV10's error is 32%, which would miss. The 31 on bare oxides and graphite were 18% off, which passes (rev-vdW-DF2 was 29% off, and misses). The 20 prefactors of desorption were 1.5 decades off, mostly too high, which only just passes, but is no better than guessing one value for all. The 16 free-energy barriers to a first reaction on metals were 26% off, mostly too low, which misses (rev-vdW-DF2 was 26% off, mostly too low, and misses). The 14 free-energy barriers to a layer's decomposition on metals were 51% off, mostly too high, which misses, and is no better than guessing one value for all (rev-vdW-DF2 was 50% off, and misses). The worst was four times too high, in a perfect layer that left its fragments no free site, and 3 more layers gave no value. The 10 chances that a precursor reacts at a collision were 4.2 decades off, too high in 8, which misses, and is no better than guessing one value for all (rev-vdW-DF2 was 4.0 decades off, too high in 8, and misses). About half of those references are our estimates from the dose that saturates a face, whereas the calculation is for its best site. The 12 chances that H₂ or CH₄ reacts at a collision with a metal were 1.6 decades off, too high in 12, which passes (rev-vdW-DF2 was 1.0 decades off, too high in 10, and passes). The 43 full layers' densities were 27% off, which misses. On metals the outcome was right for 42 of 43 molecules that react on heating, and 18 of 27 that leave whole, which misses. Another 5 of its slowest cases hadn't ended. No rate was checked for a precursor of Mo, Ru or Hf, on a native oxide, or for any precursor on a layer. These are calculated steps on ideal slabs, and no forecast of whether or where a film grows, even where the methods agree. A rule that we built on such steps called 22 of 50 published cases of selective deposition rightly (44%), where always saying “no selectivity” gets 25."], "members": [{"member": "H₂ [hydrogen]", "note": "C₄H₁₀N* + H₂ → BuNH₂ + H*. A stretch of its way has no located saddle, and a higher one may lie there. Its top has no imaginary vibration among the atoms that were moved, so it's very flat, or needs more of the face to move. Its saddle is very loose, or another motion's. An estimate of a top's vibrations is raised by 0.07 eV at 500 K, which is the median excess of the calculated ones in like losses. In r²SCAN+rVV10 that rate is 10^-4.8 s⁻¹. Its cell is the wider one.", "r²SCAN+rVV10": 1.86, "rev-vdW-DF2": 1.89, "optB88-vdW": 1.88}, {"member": "H₂O [water]", "note": "C₄H₁₀N* + H₂O → BuNH₂ + OH*. Its top has no imaginary vibration among the atoms that were moved, so it's very flat, or needs more of the face to move. Where a top has no imaginary vibration, its softest one is taken as the reaction's. In r²SCAN+rVV10 that rate is 10^-2.4 s⁻¹. Its cell is the wider one.", "r²SCAN+rVV10": 1.6, "rev-vdW-DF2": 1.73, "optB88-vdW": 1.69}], "agreement": {"margin": 0.05, "all methods": {"on_each_member's_sign": {"agree": 2, "disagree": 0}, "on_each_pair's_order": {"agree": 1, "disagree": 0}}, "rev-vdW-DF2 against r²SCAN+rVV10": {"on_each_member's_sign": {"agree": 2, "disagree": 0}, "on_each_pair's_order": {"agree": 1, "disagree": 0}, "mean_difference": 0.08, "mean_absolute_difference_as_percent_of_the_mean_size": 4.6, "mean_absolute_difference_in_changes_between_members_as_percent_of_their_mean_size": 38.5}, "optB88-vdW against r²SCAN+rVV10": {"on_each_member's_sign": {"agree": 2, "disagree": 0}, "on_each_pair's_order": {"agree": 1, "disagree": 0}, "mean_difference": 0.055, "mean_absolute_difference_as_percent_of_the_mean_size": 3.2, "mean_absolute_difference_in_changes_between_members_as_percent_of_their_mean_size": 26.9}}}]}